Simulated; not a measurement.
{"formula": "SrLa2Te4", "space_group": "I-42d", "property": "refractive index and optical absorption", "method": {"name": "r²SCAN with spin–orbit coupling, by independent particles, with the shift that would give HSE06's gap without the coupling, and without excitons, local fields or phonons", "program": "dft", "known_error": "In our tests it missed 15 measured gaps of compounds of Tl, Pb or Bi by 0.4 eV on average, mostly too low, and eight refractive indices were 4% too high."}, "notes": ["Each transition is smeared by 0.1 eV, which limits how well an onset is placed.", "r²SCAN misplaces the f levels of La, so the transitions from or to them are unreliable.", "The onsets share the error of HSE06's gap. In our tests on 150 semiconductors to which it gave 1 to 4 eV, HSE06 missed the measured gap by 0.3 eV on average, and was up to about 1 eV too narrow in ionic ones.", "The remaining notes are on the crystal's structure and ground state.", "The gap in r²SCAN+rVV10 is typically 20 to 30% too narrow, by our tests.", "With spin–orbit coupling a gap in r²SCAN+rVV10 is usually too narrow, so it needn't be nearer the real one than the gap without."], "caution": "Some of these results are doubtful; see the notes after them.", "values": {"refractive_index_at_long_wavelengths": 3.02, "electronic_permittivity": 9.1, "refractive_index_at_589_nm": 3.7, "refractive_index_at_589_nm_by_polarisation": {"across c": 3.7, "along c": 3.68}, "birefringence_at_long_wavelengths": 0.002, "birefringence_at_589_nm": 0.02, "abbe_number": null, "onset_of_direct_absorption_at_1_per_μm_eV": 1.91, "onset_above_band_gap_eV": 0.27, "onset_of_direct_absorption_at_10_per_μm_eV": 2.37, "direct_absorption_at_589_nm_per_μm": 3.7, "efficiency_of_an_ideal_solar_cell_0.5_μm_thick_by_direct_absorption_percent": 21.9}, "structure": {"cell": {"a": 9.743, "c": 9.747}, "sites": [["Sr", "4a", 0, 0, 0], ["La", "8d", 0.3722, 0.25, 0.125], ["Te", "16e", 0.0759, 0.1741, 0.3049]], "relaxed_in": "r²SCAN+rVV10", "starting_structure": "a calculated one, made by putting other elements into a structure from the Materials Project or the Crystallography Open Database and relaxing it with the learned potential PET-OMat"}, "ground_state": {"method": "r²SCAN+rVV10", "program": "dft", "energy_above_hull_meV_per_atom": 0, "magnetic_order": "none"}, "notes_on_the_results": {"notes": ["Every transition is moved up by 0.26 eV, which without the coupling would make the least direct gap 1.91 eV, as in HSE06. The coupling narrows r²SCAN's least direct gap by 0.26 eV, to 1.38 eV, which the shift makes 1.64 eV. It narrows r²SCAN's band gap by 0.25 eV, and the same change turns the 1.89 eV in HSE06 into 1.64 eV.", "The absorption at 589 nm is rough: near that height above the edge, a sum on this k-mesh without the coupling is up to 20% off the converged absorption. The absorption that is given below without the coupling is the converged one.", "The polarisations' onsets lie close together: their spread, from where one reaches 1 per μm to where all do, is 0.02 eV.", "Up to 9 eV, the mean ε₂, smoothed by 0.1 eV, has a peak of 13 at 3.6 eV.", "Light of 589 nm lies above the direct gap, so the index there is the real part of a complex one, which we haven't tested and which can change fast with the wavelength. The mean index rises by 0.4895 from 656 to 486 nm, for an Abbe number of 5.5, which doesn't count, since the crystal absorbs at or near those wavelengths.", "Sunlight (AM1.5G) offers 24.4 mA/cm² above the band gap of 1.64 eV, of which a film 500 nm thick on a mirror, with no reflection at its front, absorbs 17.8. With only the radiative loss of a perfect absorber with that gap, a film's efficiency would be 21.9%.", "Without the coupling, by the same functional and shift, absorption would reach 1 per μm at 2.11 eV, which is 0.22 eV above its band gap of 1.89 eV; at 589 nm the absorption would be 0.74 per μm and the index 3.66; a film's efficiency would be 19.4%."]}, "run_times": {"this_property": ["r²SCAN single point, 2 runs (14 atoms): 15 s (3×3×3 k-mesh) and 36 s (5×5×5 k-mesh) on 4 vCPUs (AMD EPYC).", "r²SCAN single point with band energies, 4 runs (14 atoms, 3×3×3 k-mesh): from 14 s (bands at 9 k-points) to 32 s (bands at 42 k-points) on 4 vCPUs (Intel Xeon 6975P-C), summing to 93 s.", "r²SCAN single point with band energies (14 atoms, 3×3×3 k-mesh, bands at 12 k-points): 14 s on 16 vCPUs (Intel Xeon).", "HSE06 single point with band energies (14 atoms, 3×3×3 k-mesh, bands at 5 k-points): 71 s on 16 vCPUs (AMD EPYC).", "r²SCAN+SOC single point with band energies (14 atoms, 3×3×3 k-mesh, with a search for the band edges over many further k-points): 24 s on 16 vCPUs (AMD EPYC).", "r²SCAN+SOC single point with independent-particle optics (14 atoms, 3×3×3 k-mesh, 12×12×12 k-mesh for the optics, 276 empty bands): 62 min on 32 vCPUs (AMD EPYC).", "r²SCAN single point with independent-particle optics (14 atoms, 3×3×3 k-mesh, 12×12×12 k-mesh for the optics, 138 empty bands): 10 min on 16 vCPUs (AMD EPYC).", "r²SCAN single point with independent-particle optics (14 atoms, 32 k-points, 138 empty bands, k·p interpolation between the k-points): 9.1 min on 4 vCPUs (AMD EPYC).", "Together these used 37 vCPU-hours."]}}